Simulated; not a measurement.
{"formula": "Y3Pd12Sb", "space_group": "P4/mmm", "property": "Mössbauer parameters", "of": {"nucleus": "121Sb"}, "method": {"name": "r²SCAN", "program": "dft", "known_error": "In our tests its isomer shifts missed 16 measured ones by 0.5 mm/s on average, and its quadrupole couplings missed 83 measured ones of various elements, three of them Sb's, by 10% in the median."}, "notes": ["The parameters are for atoms at rest. Velocities are for the γ ray of 37.13 keV. The coupling is eQVzz, for the ground level's tabulated quadrupole moment Q of −543 mb (Stone, IAEA, INDC(NDS)-0833, 2021).", "The isomer shift is against InSb, from the density at the nucleus by a straight line that is fitted to the measured shifts of 16 sites. In our tests that line put InSb itself at +0.47 mm/s, and not at zero. How well it ranks similar crystals hasn't been tested.", "Spin–orbit coupling is left out, which can move the gradients at and beside Sb. In our tests it moved some heavy elements' by next to nothing, and Bi's in Bi₂Se₃ by over half."], "caution": "Some of these results are doubtful; see the notes after them.", "values": {"sites": {"Sb": {"isomer_shift_mm_per_s": 0.45, "quadrupole_coupling_mm_per_s": -0.08}}}, "structure": {"cell": {"a": 4.087, "c": 16.209}, "sites": [["Y", "1a", 0, 0, 0], ["Y", "2g", 0, 0, 0.2505], ["Pd", "1c", 0.5, 0.5, 0], ["Pd", "1d", 0.5, 0.5, 0.5], ["Pd", "2h", 0.5, 0.5, 0.256], ["Pd", "4i", 0, 0.5, 0.1267], ["Pd", "4i", 0, 0.5, 0.3816], ["Sb", "1b", 0, 0, 0.5]], "relaxed_in": "r²SCAN", "starting_structure": "a calculated one from the Alexandria database"}, "ground_state": {"method": "r²SCAN", "program": "dft", "energy_above_hull_meV_per_atom": 10, "magnetic_order": "none"}, "notes_on_the_results": {"notes": ["At Sb, a coarser mesh of k-points changes the quadrupole coupling by 0.04 mm/s.", "So its gradient, in 10²¹ V/m², isn't given as a value: Vzz = +0.181 along c and η = 0.", "By Löwdin's projections, Sb's valence shell holds 1.62 s and 3.08 p electrons, of which the p orbital along the axis of Vzz holds 1.02 electrons, and the two across it 1.03 each on average. These counts move charge from anions to cations, so they compare only between sites with like neighbours, and to about 0.03 electron. In our tests an imbalance of under 0.2 electron followed the gradient poorly. In a few test crystals an s electron was worth about −19 mm/s of shift, and a p electron +1."]}, "run_times": {"this_property": ["r²SCAN single point with electric field gradients (16 atoms, 676 k-points): 18 s on 16 vCPUs (AMD EPYC).", "r²SCAN single point with electric field gradients (16 atoms, 324 k-points): 30 s on 4 vCPUs (AMD EPYC).", "r²SCAN single point (16 atoms, 768 k-points): 28 s on 16 vCPUs (AMD EPYC).", "Together these used 14 vCPU-minutes."]}}